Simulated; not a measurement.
{"formula": "Ba2CeBiO6", "space_group": "R-3", "property": "relaxed structure and formation energy", "method": {"name": "r²SCAN", "program": "dft", "known_error": "On oxides and halides in our tests, it missed measured formation enthalpies by 0.07 eV per atom and volumes by 1% on average. Its competing phases and elements may have used any of our builds. Put on one zero, their energies agreed within 0.13 meV per atom in nine of ten, but about one magnetic run in fifty ended in another state."}, "notes": ["A learned potential took the relaxation's first steps, and DFT finished it. No distortion of lower symmetry was looked for, except any that an order of spins or orbitals brings, so the crystal may be unstable against one.", "The values with spin–orbit coupling rest on a further run, with no atom moved. All the others leave it out. In our tests on four compounds of Pb, formation energies lay 0.12 eV per atom below measured enthalpies on average without the coupling, and 0.03 below with it.", "The hull is built from a list of measured and predicted phases of these elements, in the same method. Most of those were relaxed by a learned potential and then loosely by DFT, which in a few left the potential's cell as it was.", "Without spin–orbit coupling, which lowers free atoms of Tl, Pb, Bi and Po, the cohesive energy is too high.", "The states at the Fermi level are averaged over about 0.1 eV.", "Through its 9 O, Ba shares faces with 1 Ce and 1 Bi, edges with 6 Ba, 3 Ce and 3 Bi, and corners with 6 Ba. Through its 6 O, Ce shares faces with 2 Ba, edges with 6 Ba, and corners with 6 Bi. Through its 6 O, Bi shares faces with 2 Ba, edges with 6 Ba, and corners with 6 Ce.", "The formation energy is relative to bcc Ba, fcc Ce, rhombohedral Bi and O₂ molecules.", "r²SCAN leaves the 4f electron of trivalent Ce at the Fermi level, which can make an insulator a metal. A partly filled 4f shell has several states in r²SCAN, and a calculation can end in one that is up to 0.1 eV per atom above the lowest.", "This is the lowest state found from five collinear starts."], "caution": "Some of these results are doubtful; see the notes after them.", "structure": {"cell": {"a": 6.236, "c": 15.062}, "sites": [["Ba", "6c", 0, 0, 0.2506], ["Ce", "3a", 0, 0, 0], ["Bi", "3b", 0, 0, 0.5], ["O", "18f", 0.0006, 0.4367, 0.2502]], "relaxed_in": "r²SCAN", "before_relaxation": {"source": "a guess, made by putting other elements into another crystal's structure, and relaxing or resizing it with learned potentials", "space_group": "R-3", "cell": {"a": 6.222, "c": 15.14}, "sites": [["Ba", "6c", 0, 0, 0.2506], ["Ce", "3a", 0, 0, 0], ["Bi", "3b", 0, 0, 0.5], ["O", "18f", 0.0002, 0.4374, 0.2504]]}}, "values": {"formation_energy_eV_per_atom": -2.68, "energy_above_hull_meV_per_atom": 32, "cohesive_energy_eV_per_atom": 5.42, "band_gap_eV": 0.0, "states_at_fermi_level_per_eV_per_atom": 0.41, "unenhanced_sommerfeld_coefficient_mJ_per_K2_per_mol_of_atoms": 0.97, "density_g_per_cm3": 7.07, "volume_Å3_per_atom": 16.91, "magnetic_order": "none", "formation_energy_with_spin_orbit_eV_per_atom": -2.633, "band_gap_with_spin_orbit_eV": 0.0, "states_at_fermi_level_with_spin_orbit_per_eV_per_atom": 0.42, "dimensions_of_bonding": 3, "is_polar": false, "nearest_neighbours_Å": {"Bi–O": 2.23, "Ce–O": 2.23, "Ba–O": 2.72}, "neighbours": {"Ba": "9 O (3 at 2.72, 3 at 3.10 and 3 at 3.13 Å) [3 more O at 3.51 Å]", "Ce": "6 O at 2.23 Å [CeO₆ octahedron]", "Bi": "6 O at 2.23 Å [BiO₆ octahedron]", "O": "1 Bi at 2.23 Å, 1 Ce at 2.23 Å and 3 Ba (1 at 2.72, 1 at 3.10 and 1 at 3.13 Å)"}, "shortest_distances_of_other_pairs_Å": {"Ba–Bi": 3.76, "Ba–Ce": 3.77}, "lowest_mixture_of_other_formulas": [{"formula": "BaBiO3", "space_group": "C2/m", "share_of_atoms": 0.5, "formation_energy_eV_per_atom": -1.995, "structure_is_from": "the Materials Project"}, {"formula": "BaCeO3", "space_group": "Pnma", "share_of_atoms": 0.5, "formation_energy_eV_per_atom": -3.428, "structure_is_from": "the Materials Project"}], "energy_above_that_mixture_meV_per_atom": 32}, "notes_on_the_results": {"notes": ["Another structure of this formula, one from the Materials Project in space group P2_1/c, lies 2 meV per atom below the crystal, which counts as a tie, and has nearly the same volume.", "The relaxed crystal is itself among the listed phases, one built by analogy with a form of Ba₂LuBiO₆.", "By the formula's charges, its Bi has a partly filled s shell, so in the real crystal those ions may split into two valences and open a gap. In our tests BaBiO₃, SrBiO₃ and BiO₂ were metals with one Bi site, but had gaps in lower forms with two."]}, "run_times": {"relaxation_and_ground_state": ["The learned potential PET-MAD, first guess at the structure, which DFT may not use (10 atoms): 14 s on 4 vCPUs (Intel Xeon).", "r²SCAN single point, 5 runs (10 atoms): from 6 s (162 k-points, light settings) to 28 s (162 k-points, spin-polarised, light settings) on 4 vCPUs, summing to 75 s.", "r²SCAN single point, 6 runs: from 5 s (20 atoms, 81 k-points, spin-polarised, light settings) to 58 s (20 atoms, 108 k-points, spin-polarised, light settings) on 16 vCPUs (Intel Xeon), summing to 2.4 min.", "r²SCAN relaxation, 2 runs (10 atoms, 6×6×6 k-mesh, spin-polarised, 5 steps): 20 to 22 s each on 16 vCPUs (Intel Xeon).", "r²SCAN single point with band energies (10 atoms, 7×7×7 k-mesh, bands at 246 k-points): 20 s on 16 vCPUs (Intel Xeon).", "r²SCAN single point with density of states (10 atoms, 5×5×5 k-mesh, 10×10×10 k-mesh for the density of states): 9 s on 16 vCPUs (Intel Xeon).", "r²SCAN+SOC single point with density of states (10 atoms, 5×5×5 k-mesh, 10×10×10 k-mesh for the density of states): 29 s on 16 vCPUs (Intel Xeon).", "Together these used 71 vCPU-minutes."]}}